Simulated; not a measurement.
{"step": "CCHCHCHCCH2CH2CO* + O* → CCHCHCHCCHCH2CO* + OH*", "face": "Rh(211)", "about": "Part of a network of reactions for the thermal atomic layer deposition of Rh on itself. The slab was cut from the crystal at rev-vdW-DF2's lattice (a = 3.811 Å), and is 8.4 Å thick, with its lowest 50% of atoms held. It has (111) terraces three atoms wide, between (100) steps. In rev-vdW-DF2's tests of this slab with Cl, CO and an adatom, a finer k-mesh than the energies' moved an energy of adsorption by up to 0.02 eV (1.3%), a wider cell (where the site was the same) by 0.006 eV (0.4%), and more held layers by 0.03 eV (1.7%), where the percentages are of those energies' mean size. The clean slab has no moment in rev-vdW-DF2, but r²SCAN+rVV10 has a magnetic state that is 2 meV an atom lower, which isn't used.", "method": "Plane-wave PAW DFT in our DFT code. rev-vdW-DF2 made the structures and vibrations, from starts that learned potentials proposed, and r²SCAN+rVV10, optB88-vdW and RPBE are single points on those structures. optB88-vdW is close kin to rev-vdW-DF2, so their agreement shows little, and RPBE has no dispersion, so it binds large fragments too weakly. A star marks what is adsorbed. Each fragment is alone in its cell on a clean face, where a film that grows is crowded and rough. Energies are electronic, with no zero-point energy unless they say so. The slab is Rh120, with its lowest 60 atoms held, in a cell of 1.78 nm² by 25 Å, with a dipole correction. Its k-mesh is 2×2 shifted for structures and 2×2 shifted for energies, which are extrapolated from a Gaussian smearing of 0.2 eV. Each energy had a search for lower electronic states. rev-vdW-DF2's also tested for a magnet, and the other methods have spin only where it found one. Wavenumbers are with the slab held still, so by the reduced mass the stretch of a bond to one of its atoms is too low, by up to about half where that atom is much the lighter. Reactants and products are each at their lowest found, and apart, from runs that aren't among those timed here. Atoms count as bonded within 1.22 times the sum of their covalent radii plus 0.1 Å, and hollows of different stacking aren't told apart.", "search": "The learned potential PET-MAD began 18 scans and 40 guesses with the bonds half made, and refined the lowest, which it also tried at 24 other places. Another learned potential climbed from 32 copies of the lowest tops. DFT tried 3 of the lowest paths, and a lower one may exist. Moves between sites and conformers are taken to be faster than the step. One calculator jumped between all these structures, which is the likely cause of any warning on its trajectory's energy.", "known_errors": ["Against 15 barriers of small molecules on Ru, Rh, Ir and NiAl, derived from measurements (three are those of functionals that match molecular beams, one of them RPBE), the mean absolute error was 0.41 eV (46% of the mean size) in rev-vdW-DF2, 0.50 (55%) in r²SCAN+rVV10, 0.35 (39%) in optB88-vdW and 0.16 (18%) in RPBE. On average rev-vdW-DF2 put the 7 from the gas 0.56 eV (77%) too low, the 5 splittings on the surface 0.29 eV (31%) too low and the 3 recombinations 0.28 eV (22%) too high. In rev-vdW-DF2, 29 differences between them of over 0.2 eV (0.87 on average) were 58% off, and 86% had the right sign. So rev-vdW-DF2 missed our pass mark (0.2 eV and 25%, with differences under 50% off and 85% right in sign). RPBE met it. Trends between faces are barely tested. No measured case had a halogen, a precursor or a large ligand, or was on Mo or a silicide.", "A random 162 steps were searched again on PET-MAD alone, about three times as hard and from another seed. In rev-vdW-DF2 its top was over 0.1 eV lower (about 14% of a typical barrier) in 24, and that much higher in 11. Only 10 of the lower ones were converged saddles that lead to the products, and those were at most 0.5 eV lower.", "As a test of the program alone, VASP made r²SCAN+rVV10 single points on the same structures for 1099 steps of smaller fragments without spin. Its barriers differed from our DFT code's by a mean 0.004 eV (0.6% of their mean size), and by at most 0.03."], "outcome": "The top is a saddle that was converged on DFT's forces, with a negative curvature along its mode. DFT relaxations from its two sides gave the structures before and after it. Those could stop at 0.05 eV/Å, so either may be a shelf and no true minimum.", "top_above_the_reactants_eV": {"rev-vdW-DF2": 1.24, "r²SCAN+rVV10": 1.22, "optB88-vdW": 1.38, "RPBE": 1.82, "range": "0.60 eV, 42% of their mean size (0.16 eV without RPBE)"}, "reaction_energy_eV": {"rev-vdW-DF2": -0.55, "r²SCAN+rVV10": -0.64, "optB88-vdW": -0.5, "RPBE": -0.14, "range": "0.50 eV, 109% of their mean size (0.14 eV without RPBE)", "signs": "agree"}, "rates": {"about": "By transition-state theory, at kT/h over the highest in free energy of the top and the two sides, with no tunnelling, diffusion or count of equivalent paths. Where two fragments meet, a constant is per site, and is to be multiplied by both coverages. The adsorbate's atoms vibrate harmonically on a rigid slab, with imaginary modes and those under 50 cm⁻¹ raised to that, which understates the entropy of what is loosely bound.", "°C": [200, 300, 400], "forward": {"rev-vdW-DF2_zero_point_change_to_the_top_eV": -0.17, "rev-vdW-DF2_prefactor_over_the_top_at_300_°C_per_s": "8.3e+11", "log10_rate_constant_per_s": {"rev-vdW-DF2": [0.5, 2.5, 3.9], "r²SCAN+rVV10": [0.8, 2.7, 4.1], "optB88-vdW": [-1.0, 1.3, 2.9], "RPBE": [-5.7, -2.6, -0.4], "range": [6.5, 5.3, 4.5], "range_without_RPBE": [1.8, 1.4, 1.2]}}, "backward": {"rev-vdW-DF2_zero_point_change_to_the_top_eV": -0.16, "rev-vdW-DF2_prefactor_over_the_top_at_300_°C_per_s": "3.6e+12", "log10_rate_constant_per_s": {"rev-vdW-DF2": [-4.9, -1.8, 0.3], "r²SCAN+rVV10": [-5.6, -2.4, -0.2], "optB88-vdW": [-5.9, -2.6, -0.4], "RPBE": [-6.7, -3.3, -1.0], "range": [1.8, 1.5, 1.3], "range_without_RPBE": [1.0, 0.8, 0.7]}}}, "in_rev-vdW-DF2": {"apart": {"CCHCHCHCCH2CH2CO*": "C to 4 Rh; C to 1 Rh (×4); C to 2 Rh; O to 1 Rh", "O*": "O to 2 Rh", "CCHCHCHCCHCH2CO*": "C to 3 Rh; C to 1 Rh (×4); C to 2 Rh (×2); O to 1 Rh", "OH*": "O to 2 Rh"}, "along_the_path": {"before": {"eV_against_the_top_on_the_structures_mesh": -1.03, "parting_C9–H10_Å": 1.1, "forming_H10–O17_Å": 2.6, "bonded": "C to 3 Rh; C to 1 Rh (×3); C to 2 Rh (×2); H to 1 Rh; O to 1 Rh; O to 2 Rh"}, "top": {"eV_against_the_top_on_the_structures_mesh": 0.0, "parting_C9–H10_Å": 1.43, "forming_H10–O17_Å": 1.26, "bonded": "C to 3 Rh; C to 1 Rh (×4); C to 2 Rh (×2); H to 1 Rh; O to 1 Rh; O to 2 Rh"}, "after": {"eV_against_the_top_on_the_structures_mesh": -1.34, "parting_C9–H10_Å": 3.03, "forming_H10–O17_Å": 0.98, "bonded": "C to 3 Rh; C to 1 Rh (×4); C to 2 Rh (×2); O to 1 Rh; O to 2 Rh"}}, "at_the_top": {"bonds_to_the_slab_Å": {"C1–Rh(s)": [1.99, 1.99, 2.0], "C2–Rh(s)": [2.34], "C4–Rh(s)": [2.12], "C6–Rh(s)": [2.27], "C8–Rh(s)": [2.06, 2.14], "C9–Rh(s)": [2.41], "H11–Rh(s)": [1.87], "C15–Rh(s)": [2.08, 2.09], "O16–Rh(s)": [2.15], "O17–Rh(s)": [1.95, 2.06]}, "own_bonds_Å": {"C1–C2": 1.43, "C2–C4": 1.44, "C4–C6": 1.46, "C6–C8": 1.48, "C8–C9": 1.49, "C9–H11": 1.16, "C9–C12": 1.53, "C12–C15": 1.54, "C15–O16": 1.29}, "bader_charge_e": -1.54, "bader_charges_e": {"C1": -0.31, "C2": -0.09, "C4": -0.08, "C6": -0.08, "C8": -0.17, "C9": -0.23, "C12": 0.05, "C15": 0.55, "O16": -1.01, "O17": -0.86}, "work_function_eV": {"clean": 5.14, "with_it": 4.86}, "d_band_centre_of_the_bonded_atoms_when_clean_eV": -1.75, "largest_move_of_a_slab_atom_Å": 0.28, "wavenumbers_cm-1": "1565i 122 151 181 216 261 280 290 303 329 353 355 378 394 429 449 492 515 516 528 562 637 713 757 810 826 873 915 925 940 958 1003 1049 1098 1149 1190 1204 1248 1284 1309 1328 1377 1381 1385 1412 2347 2907 2944 2962 2973 3026", "structure_Å": "C1 0.00 0.00 0.04; C2 -0.87 0.02 1.18; H3 -0.85 -0.86 1.85; C4 -1.53 1.18 1.71; H5 -2.05 0.99 2.65; C6 -1.43 2.61 1.43; H7 -1.76 3.15 2.33; C8 -0.58 3.46 0.57; C9 -0.24 4.72 1.29; H10 -1.61 5.03 1.58; H11 -0.29 5.79 0.84; C12 0.94 4.43 2.21; H13 1.38 5.33 2.66; H14 0.64 3.75 3.03; C15 1.99 3.70 1.35; O16 2.94 2.99 1.86; O17 -2.85 5.02 1.39; Rh(s) -0.01 -1.46 -1.33; Rh(s) -0.57 1.20 -1.44; Rh(s) 1.86 0.31 -0.59; Rh(s) -2.80 0.72 0.07; Rh(s) -3.16 3.38 0.18; Rh(s) -1.09 3.83 -1.39; Rh(s) 1.24 2.98 -0.46; Rh(s) 0.77 5.65 -0.69; Rh(s) 3.17 4.79 0.03; Rh(s) 3.69 2.06 0.07; Rh(s) -3.79 6.11 0.08"}}, "notes": ["Whatever has over nine atoms other than H is in a wider cell than the rest. Each energy is taken against its own cell's clean slab."], "run_times": ["a search for a fragment's poses with the learned potential PET-MAD (136 atoms): 1,204 s on 16 vCPUs (Intel Xeon).", "a search for a step's saddles with the learned potential PET-MAD (137 atoms): 1,681 s on 16 vCPUs (AMD EPYC).", "rev-vdW-DF2 search for a saddle and its ends in our DFT code, with the learned potential PET-MAD choosing the steps, 2 runs (137 atoms): 2,546 to 3,208 s each on 16 vCPUs (Intel Xeon).", "rev-vdW-DF2 relaxation of a slab in our DFT code (120 atoms): 124 s on 16 vCPUs (AMD EPYC).", "rev-vdW-DF2 single point on a slab in our DFT code, with a search for lower electronic states, 3 runs (120 to 137 atoms): 351 to 1,138 s each on 16 vCPUs (AMD EPYC, Intel Xeon).", "r²SCAN+rVV10 single point on a slab in our DFT code, with a search for lower electronic states, 2 runs (120 to 137 atoms): 295 to 359 s each on 16 vCPUs (AMD EPYC).", "optB88-vdW single point on a slab in our DFT code, with a search for lower electronic states, 2 runs (120 to 137 atoms): 85 to 139 s each on 16 vCPUs (AMD EPYC, Intel Xeon).", "RPBE single point on a slab in our DFT code, with a search for lower electronic states, 2 runs (120 to 137 atoms): 80 to 174 s each on 16 vCPUs (AMD EPYC, Intel Xeon).", "searches for saddles and their ends with a learned potential, and not DFT (137 atoms): 20 s on one shared H100.", "rev-vdW-DF2 force constants of an adsorbate by finite differences in our DFT code, 3 runs (137 atoms): 2,030 to 3,004 s each on 16 vCPUs (AMD EPYC, Intel Xeon)."]}